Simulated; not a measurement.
{"formula": "MgMnV4O12", "space_group": "P1", "property": "magnetic ordering temperature, exchange couplings and magnons", "method": {"name": "r²SCAN+U (U = 1.7 eV on Mn and 1 eV on V) fit to collinear orders' energies, with a classical Monte Carlo", "program": "The DFT code and UppASD 6.0.2", "known_error": "On oxides and fluorides with a U it was mostly too low, and came within a quarter of the measured ordering temperature for 7 of 9 in our first test but only 1 of 11 in a second, where it gave 0.1 to 2 times the measured one, and it was far too high for a ferromagnetic iodide."}, "notes": ["The couplings are from the energies of collinear orders, with the relaxed crystal held. 22 runs were made, in cells of up to 36 atoms. The k-meshes have 48 to 96 points.", "The Curie–Weiss temperature is much rougher than an ordering temperature, and can have the wrong sign where couplings compete.", "A coupling's neighbours are the number of such pairs that an atom of its first site has, on average.", "With a U the couplings and magnons may still be too strong. Classical spins order too low, which can hide that in the temperature.", "An element's sites are numbered as they come in the structure.", "The remaining notes are on the crystal's structure and ground state.", "In our tests on oxides, the gap in r²SCAN with a U missed measured ones by 0.5 eV on average, and was about as often too wide as too narrow.", "r²SCAN+U can choose the wrong magnetic order, or give one to a crystal that really has none."], "caution": "The crystal's structure or ground state is in some doubt; see the notes after the results.", "structure": {"cell": {"a": 4.869, "b": 5.22, "c": 7.623, "alpha": 96.74, "beta": 90.81, "gamma": 90.28}, "sites": [["Mg", "1a", -0.0003, -0.0034, 0.0023], ["Mn", "1a", 0.5029, 0.4852, 0.006], ["V", "1a", 0.0104, 0.5467, 0.7052], ["V", "1a", 0.5072, 0.0501, 0.7047], ["V", "1a", 0.5083, 0.0893, 0.2531], ["V", "1a", 0.9986, 0.6003, 0.2539], ["O", "1a", 0.1561, 0.6228, 0.9245], ["O", "1a", 0.1734, 0.9024, 0.2372], ["O", "1a", 0.1873, 0.293, 0.6344], ["O", "1a", 0.2845, 0.4027, 0.2462], ["O", "1a", 0.3176, 0.7969, 0.6425], ["O", "1a", 0.3663, 0.1409, 0.9265], ["O", "1a", 0.6136, 0.0992, 0.4577], ["O", "1a", 0.69, 0.7854, 0.1264], ["O", "1a", 0.6995, 0.4233, 0.7604], ["O", "1a", 0.7836, 0.3056, 0.1315], ["O", "1a", 0.8102, 0.9237, 0.7653], ["O", "1a", 0.8914, 0.6095, 0.4561]], "relaxed_in": "r²SCAN+U (U = 1.7 eV on Mn and 1 eV on V)", "starting_structure": "a calculated one from the Materials Project"}, "values": {"curie_temperature_K": 43, "mean_field_temperature_K": 102, "curie_weiss_temperature_K": 50, "model_keeps_the_order": true, "magnon_bandwidth_meV": 66, "spin_wave_stiffness_meV_Å2": 28, "exchange_stiffness_pJ_per_m": 0.29, "mean_spins_with_what_they_induce_μB": {"Mn": 4.0, "V3": 1.0}, "chief_couplings": [{"pair": "Mn–V3", "distance_Å": 2.96, "neighbours": 1, "J_meV": 10.7}, {"pair": "Mn–V3", "distance_Å": 3.48, "neighbours": 1, "J_meV": 12.4}, {"pair": "Mn–V3", "distance_Å": 5.69, "neighbours": 1, "J_meV": 1.3}, {"pair": "Mn–V3", "distance_Å": 5.87, "neighbours": 1, "J_meV": 0.5}, {"pair": "Mn–V3", "distance_Å": 5.97, "neighbours": 1, "J_meV": 1.5}, {"pair": "Mn–V3", "distance_Å": 6.87, "neighbours": 1, "J_meV": 0.1}, {"pair": "V3–V3", "distance_Å": 4.87, "neighbours": 2, "J_meV": 0.24}, {"pair": "V3–V3", "distance_Å": 5.22, "neighbours": 2, "J_meV": -0.32}, {"pair": "V3–V3", "distance_Å": 7.12, "neighbours": 2, "J_meV": -0.41}, {"pair": "Mn–Mn", "distance_Å": 7.12, "neighbours": 2, "J_meV": 0.26}]}, "ground_state": {"method": "r²SCAN+U", "program": "dft", "energy_above_hull_meV_per_atom": 77, "magnetic_order": "ferromagnetic"}, "notes_on_the_results": {"notes": ["They are fitted to E = −Σ J e·e over pairs of unit vectors, so a positive J favours parallel spins. There are 12 couplings, out to 7.1 Å, which take in those of longer bonds. Of the couplings, 2 are too small to tell from none, and taken as none. The fit has no separate term for 2 bonds within that reach, the shortest at 5.70 Å, so their couplings are either missing or taken in by others. The fit misses the energies by 0.04 meV per spin, where those energies span 27 meV per spin.", "All of one atom's couplings add up to: Mn +27.0, V3 +25.5 meV.", "In the model this order is stable against every small turn, so no spiral, canting or other order lies lower.", "The magnons are from linear spin-wave theory without anisotropy. Their stiffness is the geometric mean of three principal values that run from 13 to 70 meV Å².", "With the same couplings, quantum spins that all had one S would have mean-field and Curie–Weiss temperatures (S + 1)/S times as large as these classical ones. But the model's moments differ in size, and if the real spins do too, no such factor holds.", "The remaining notes are on the crystal's structure and ground state.", "Learned potentials relaxed some other structures of this formula and put them higher, and DFT didn't calculate them, so one may still be lower."]}, "run_times": {"this_property": ["r²SCAN+U single point, 22 runs (spin-polarised): from 30 s (18 atoms, 96 k-points) to 95 s (36 atoms, 48 k-points) on 16 vCPUs (Intel Xeon), summing to 21 min.", "UppASD, classical Heisenberg Monte Carlo temperature scan with the model's ground state and spin waves (2 spins and 10 couplings per cell, supercells of some thousands of spins): 30 s on 16 vCPUs (AMD EPYC).", "Together these used 5.9 vCPU-hours."]}}